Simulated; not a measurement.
{"material": "amorphous Ge₄₂Si₁₄Te₂₇Se₁₇", "family": "selector and phase-change alloys", "design": {"base": "Ge", "second": "Si", "second_percent": 14, "third": "Se", "third_percent": 17, "fourth": "Te", "fourth_percent": 27}, "nominal_atomic_percent": {"Ge": 42.0, "Se": 17.0, "Si": 14.0, "Te": 27.0}, "method": "A learned potential (a NEP) cooled 6 melts of about 100 atoms (starting temperature 1200 K) at 0.7 K/ps, under 0.3 GPa, and another, PET-MAD, annealed them. r²SCAN+rVV10 then relaxed each glass's atoms and volume at 0 K. The melts were cooled under a load, which was chosen to bring six trial glasses near their measured densities. So fast a quench leaves more disorder than a real glass has, and the composition may really crystallise or unmix. VASP then calculated the cells in r²SCAN+rVV10 at one k-point, without spin. A cell counts as relaxed if no force is over 0.15 eV/Å. A learned potential proposes how the ions follow a strain or a field, and directions in which it slides are pinned. That can leave one cell's modulus a fifth too high. The moduli are Voigt's averages, an upper bound. Neighbours are counted within 0.4 Å of the sum of their covalent radii but not across four-membered rings, and their means are over the atoms. The mean bond length averages each kind of bond's median. The formation energy is from the elements' crystals and molecules, whose runs had their own cutoff and k-meshes, with no correction. The electrons' responses are plain r²SCAN's. The spectrum is of independent electrons on a finer mesh, with the empty bands raised by HSE06's shift. Tauc's line is fitted where α is 100,000 to 400,000 per cm. The index is at 1550 nm, from that spectrum alone. The index leaves out the defects' absorption, below the Tauc gap or under 0.25 eV in r²SCAN. A nearly gapless cell's index can be a fifth from the others'.", "check_against_measurements": {"summary": "Against measurements on chalcogenide films and glasses, this method's mean error, and its root-mean-square error in a change, were: density 3% low and 4% (32 cases, and 1 with no value); Young's modulus 14% low and 20% (32 cases); index 7% high and 11% (18 cases); dielectric constant κ 4% high and 24% (8 cases, and 2 with no value); Tauc gap 22% low and 29% (27 cases). Over amorphous materials of all sorts, they were 1% high and 2% for 50 bond lengths, and 1% high and 13% for 53 coordination numbers. Between like materials the Tauc gap did no better than predicting no change. There were too few cases to judge dielectric constant κ. No formation energy or thermal conductivity was compared.", "properties": {"density": {"bar": "met", "least_change_taken_as_resolved": "10%"}, "Young's modulus": {"bar": "missed, with an error in a change of 20%, against a bar of 13% and 44% for predicting no change", "least_change_taken_as_resolved": "22%"}, "refractive index": {"bar": "missed, with an error in a change of 11%, against a bar of 3.5% and 22% for predicting no change", "least_change_taken_as_resolved": "13%"}, "mean bond length": {"bar": "missed, with an error in a change of 2.7% among films, against a bar of 2% and 22% for predicting no change", "least_change_taken_as_resolved": "4%"}, "mean coordination number": {"bar": "missed, with an error in a change of 13% (15% among films), against a bar of 10% and 69% for predicting no change", "least_change_taken_as_resolved": "17%"}}, "failed": {"Tauc gap, between like materials": "an error in a change of 29%, against a bar of 9% and 24% for predicting no change"}}, "remarks": ["Tauc's line is fitted to the cells' mean r²SCAN spectrum of independent electrons, raised by that much, where α is 100,000 to 400,000 cm⁻¹."], "density_g_per_cm3": {"mean": 4.749, "standard_error": 0.034, "cells": 6}, "youngs_modulus_gpa": {"mean": 33.915, "standard_error": 1.613, "cells": 6}, "refractive_index": {"mean": 3.895, "standard_error": 0.092, "cells": 4}, "static_dielectric_constant": {"mean": 17.355, "standard_error": 1.401, "cells": 2}, "tauc_gap_ev": {"mean": 0.66, "standard_error": 0.095, "cells": 4}, "mean_coordination": {"mean": 3.117, "standard_error": 0.016, "cells": 6}, "mean_bond_length_angstrom": {"mean": 2.514, "standard_error": 0.004, "cells": 6}, "formation_energy_ev_per_atom": {"mean": -0.007, "standard_error": 0.003, "cells": 6}, "reuss_lower_bound_on_youngs_modulus_gpa": 31.91, "neighbours": {"Ge": {"Ge": {"number": 1.762, "median_distance_angstrom": 2.498}, "Se": {"number": 0.425, "median_distance_angstrom": 2.441}, "Si": {"number": 0.385, "median_distance_angstrom": 2.417}, "Te": {"number": 1.171, "median_distance_angstrom": 2.671}}, "Se": {"Ge": {"number": 1.049, "median_distance_angstrom": 2.441}, "Si": {"number": 1.049, "median_distance_angstrom": 2.294}}, "Si": {"Ge": {"number": 1.155, "median_distance_angstrom": 2.417}, "Se": {"number": 1.274, "median_distance_angstrom": 2.294}, "Si": {"number": 0.595, "median_distance_angstrom": 2.356}, "Te": {"number": 0.976, "median_distance_angstrom": 2.536}}, "Te": {"Ge": {"number": 1.821, "median_distance_angstrom": 2.671}, "Si": {"number": 0.506, "median_distance_angstrom": 2.536}}}, "spectrum": {"note": "Near and below the gap it includes the defect states that so fast a quench leaves.", "photon_energy_ev": [0.2, 0.7, 1.2, 1.7, 2.2, 2.7, 3.2, 3.7], "epsilon_2": [0.0, 5.783, 4.566, 6.519, 8.496, 10.297, 11.497, 12.668]}, "notes_on_the_results": {"remarks": ["Cell 2 gave no response to a field. Its ε∞ was very uneven or far too large, as a level in the gap can make it, and is left out.", "Cell 4 gave no response to a field. Its gap in r²SCAN is under 0.25 eV, which is too narrow for a finite field.", "HSE06's highest filled and lowest empty levels at Γ, which may be a defect's, lie 0.72, 0.56, 0.79, 0.51 eV apart in the cells. It puts the six levels on each side of the gap 0.32 eV further apart, on average, than r²SCAN does.", "The cells' own indices are 3.875, 4.130, 3.701, 3.896, and those cells' mean density is 4.715 g/cm³.", "These cells' mean spectrum absorbs at the index's wavelength (α is about 50,000 cm⁻¹), so that figure is the real part."]}, "run_times": ["melt and quench on a learned NEP in LAMMPS, and an anneal on PET-MAD-S 1.6, 6 runs (100 atoms): 1,111 to 1,126 s each on 4 vCPUs (AMD EPYC).", "r²SCAN+rVV10 relaxation in VASP, 6 runs (100 atoms): 386 to 957 s each on 16 vCPUs (AMD EPYC, Intel Xeon).", "r²SCAN response to a field in VASP, 3 runs (100 atoms): 1,345 to 1,842 s each on 16 vCPUs (Intel Xeon).", "r²SCAN+rVV10 force constants in VASP, 3 runs (100 atoms): 483 to 786 s each on 16 vCPUs (AMD EPYC).", "r²SCAN+rVV10 elastic constants in VASP, 6 runs (100 atoms): 555 to 805 s each on 16 vCPUs (AMD EPYC, Intel Xeon).", "HSE06 levels in VASP, 4 runs (100 atoms): 135 to 186 s each on 16 vCPUs (AMD EPYC).", "r²SCAN optical spectrum in VASP, 4 runs (100 atoms): 369 to 528 s each on 16 vCPUs (AMD EPYC, Intel Xeon).", "r²SCAN response to a field in VASP, with no result: 64 s on 16 vCPUs (AMD EPYC)."]}